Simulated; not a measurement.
{"formula": "CaBiInCl6", "space_group": "P-31c", "property": "refractive index and optical absorption", "method": {"name": "r²SCAN+rVV10 by independent particles, moved to HSE06's gap, without excitons, local fields, phonons or spin–orbit coupling", "program": "dft", "known_error": "In our tests on 54 crystals with direct gaps over 1.2 eV, it missed the refractive index measured below the gap by 3% on average, while Abbe numbers were about a quarter too high, and absorption near the edge was often only half the measured."}, "notes": ["If p, d or f levels of Bi form a band edge, spin–orbit coupling mixes them, which can shrink the spread between polarisations.", "The onsets share the error of HSE06's gap. In our tests on 56 compounds of Tl, Pb or Bi, HSE06 without spin–orbit coupling missed the measured gap by 0.5 eV on average, and was usually too wide.", "The remaining notes are on the crystal's structure and ground state.", "Without spin–orbit coupling, the gap in r²SCAN+rVV10 of a compound of Pb, Bi or Po can be far wider than the real one, as it is in PbTe and Bi₂Te₃.", "With spin–orbit coupling a gap in r²SCAN+rVV10 is usually too narrow, so it needn't be nearer the real one than the gap without."], "caution": "Some of these results are doubtful; see the notes after them.", "structure": {"cell": {"a": 7.107, "c": 12.985}, "sites": [["Ca", "2c", "1/3", "2/3", 0.25], ["Bi", "2d", "2/3", "1/3", 0.25], ["In", "2b", 0, 0, 0], ["Cl", "12i", 0.0013, 0.3703, 0.6314]], "relaxed_in": "r²SCAN+rVV10", "starting_structure": "a calculated one from the Alexandria database"}, "values": {"refractive_index_at_long_wavelengths": 1.94, "electronic_permittivity": 3.77, "refractive_index_at_589_nm": 2.02, "refractive_index_at_589_nm_by_polarisation": {"across c": 2.03, "along c": 2.02}, "birefringence_at_long_wavelengths": 0.014, "birefringence_at_589_nm": 0.01, "abbe_number": 16, "onset_of_direct_absorption_at_1_per_μm_eV": 3.76, "onset_above_band_gap_eV": 0.06, "onset_of_direct_absorption_at_10_per_μm_eV": 3.9, "direct_absorption_at_589_nm_per_μm": 0, "efficiency_of_an_ideal_solar_cell_0.5_μm_thick_by_direct_absorption_percent": 0.4}, "ground_state": {"method": "r²SCAN+rVV10", "program": "dft", "energy_above_hull_meV_per_atom": 84, "magnetic_order": "none"}, "notes_on_the_results": {"notes": ["Every transition is moved up by 0.49 eV, which makes the least direct gap 3.73 eV, as in HSE06. The band gap in HSE06 is 3.70 eV, and without phonons nothing is absorbed between the two.", "The transition across r²SCAN+rVV10's least direct gap, at Γ, is allowed: its Kane energy 2|p|²/m is 1.41 eV, as a mean over polarisations (0.00 across c and 4.2 along c). Another strong transition lies only 0.12 eV higher, and isn't counted.", "Some polarisation reaches 1 per μm at 3.73 eV, and at 3.84 eV all of them do, a spread of 0.11 eV. By axis, it is first reached at 3.84 eV across c and 3.73 eV along c.", "Up to 11 eV, the mean ε₂, smoothed by 0.1 eV, has peaks of 3.9 at 4.1 eV, 6.0 at 5.6 eV, 7.2 at 6.7 eV and 2.9 at 7.9 eV.", "Spin–orbit coupling, which is left out, narrows the least direct gap by 1.17 eV, and may move the onsets by as much. The Abbe number would be lower, with the edge so near to blue light. A solar cell's efficiency could be far from this one."]}, "run_times": {"this_property": ["HSE06 single point with band energies (18 atoms, 12 k-points, bands at 6 k-points): 26 s on 16 vCPUs (AMD EPYC).", "r²SCAN+rVV10 single point with independent-particle optics (18 atoms, 48 k-points, 189 bands, k·p interpolation between the k-points): 48 s on 4 vCPUs (AMD EPYC).", "r²SCAN+rVV10 single point with independent-particle optics (18 atoms, 48 k-points, 1 k-point for the optics, 51 empty bands): 65 s on 4 vCPUs (Intel Xeon).", "Together these used 14 vCPU-minutes."]}}